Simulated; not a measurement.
{"formula": "Ti4N", "space_group": "Pm-3m", "property": "orbital make-up of the electronic states", "method": {"name": "r²SCAN, with Löwdin's projections of the states", "program": "our DFT code", "known_error": "In our tests on 61 crystals, our DFT code and VASP agreed within 0.05 eV on a centre and 1 point on a share nine times in ten, but another choice of orbitals often changes a share by 10 to 60% of itself, and typically moves a centre by 0.1 eV, or by 0.3 for an early metal's d and 0.7 for a metal's p."}, "notes": ["Our DFT code projects the states on free atoms' orbitals, made orthogonal by Löwdin's method, and our own script averages over energy, so counts and shares are approximate.", "A shell's centre is the mean energy of the middle 80% of its filled states, over all its element's atoms, and its marks are the means around their 10% and 90% points. Its count includes its share of the bonds, so a formally empty shell has one too.", "What a shell has below the lowest energy that is counted, as in the 2s bands of N, O and F, is left out, so its count can be short.", "Energies are from the Fermi level, and states are counted down to −12 eV. A shell may have gaps between its marks, so its centre is a mean and needn't be a level. Weight in a distant band can pull a mark far out, and the centre too.", "Densities of states are of both spins, and are converged to about 5%, except beside narrow peaks and in dips. Those at the Fermi level are averaged over about 0.1 eV, so beside a steep edge they take in its tail.", "The rest of the states lies in shells that aren't named, such as most elements' outer s, or in no orbital, as between the atoms. Most metals' empty p shells aren't projected on, so their neighbours' counts and shares take in part of that weight."], "caution": "The crystal's structure or ground state is in some doubt; see the notes after the results.", "values": {"filled_shells": {"Ti 3d": {"electrons_per_atom": 2.8, "centre_eV": -1.26, "lower_mark_eV": -4.2, "upper_mark_eV": -0.3}, "N 2p": {"electrons_per_atom": 4.2, "centre_eV": -4.94, "lower_mark_eV": -6.0, "upper_mark_eV": -3.4}}, "states_at_the_fermi_level_per_eV_per_atom": 0.64, "mean_states_per_eV_per_atom_in_ranges_from_the_fermi_level": {"−1.5 to 0 eV": 1.18, "−0.3 to 0 eV": 1.1, "0 to 0.3 eV": 0.6, "0 to 1.5 eV": 0.87}, "shares_at_the_fermi_level_percent": {"Ti 3d": 78, "N 2p": 1, "the rest": 22}, "states_at_the_fermi_level_per_eV_per_atom_of_its_element": {"Ti 3d": 0.62, "N 2p": 0.02}}, "structure": {"cell": {"a": 4.156}, "sites": [["Ti", "1a", 0, 0, 0], ["Ti", "3c", 0, 0.5, 0.5], ["N", "1b", 0.5, 0.5, 0.5]], "relaxed_in": "r²SCAN", "starting_structure": "a calculated one from the Alexandria database"}, "ground_state": {"method": "r²SCAN", "program": "our DFT code", "energy_above_hull_meV_per_atom": 58, "magnetic_order": "antiferromagnetic"}, "notes_on_the_results": {"notes": ["Within 1.5 eV of the Fermi level the density of states, per eV and atom and averaged over about 0.1 eV, is highest (1.66) at −0.35 eV. It stays above half of that from −1.48 to −0.08 eV. Within 1.5 eV of the Fermi level it is lowest (0.53) at +0.60 eV.", "The remaining notes are on the crystal's structure and ground state.", "Another structure of this formula, one from Alexandria in space group P2/m, lies 30 meV per atom below the crystal.", "DFT often gives a metal weak moments that the real one lacks, so this one's may not be real."]}, "run_times": {"this_property": ["Our DFT code, r²SCAN single point with density of states (10 atoms, 8×8×8 k-mesh, 14×14×14 k-mesh for the density of states, spin-polarised): 18 s on 16 vCPUs (AMD EPYC)."]}}